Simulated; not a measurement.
{"fragment": "SiHI", "formula": "SiHI", "face": "CoSi(100)", "about": "Part of a network of reactions for the thermal atomic layer deposition of CoSi on itself. The slab was cut from the crystal at rev-vdW-DF2's lattice (a = 4.419 Å), and is 7.5 Å thick, with its lowest 50% of atoms held and Co and Si outermost. In rev-vdW-DF2 it had the lowest surface energy, by only 1 to 3%, of 29 endings of 6 low-index faces that aren't polar, each in its smallest cell, at chemical potentials midway between those of the film's equilibria with its two neighbouring solids. In rev-vdW-DF2's tests of this slab with Cl, CO and an adatom, a finer k-mesh than the energies' moved an energy of adsorption by up to 0.008 eV (0.5%), a wider cell (where the site was the same) by 0.005 eV (0.3%), and more held layers by 0.01 eV (0.7%), where the percentages are of those energies' mean size. The clean slab has no moment in rev-vdW-DF2, but r²SCAN+rVV10 has a magnetic state that is 20 meV an atom lower, which isn't used.", "method": "Plane-wave PAW DFT. rev-vdW-DF2 made the structures and vibrations, from starts that learned potentials proposed, and r²SCAN+rVV10, optB88-vdW and RPBE are single points on those structures. optB88-vdW is close kin to rev-vdW-DF2, so their agreement shows little, and RPBE has no dispersion, so it binds large fragments too weakly. A star marks what is adsorbed. Each fragment is alone in its cell on a clean face, where a film that grows is crowded and rough. Energies are electronic, with no zero-point energy unless they say so. The slab is Co48Si48, with its lowest 48 atoms held, in a cell of 1.17 nm² by 22.5 Å, with a dipole correction. Its k-mesh is 2×2 shifted for structures and 3×3 for energies, which are extrapolated from a Gaussian smearing of 0.2 eV. Each energy had a search for lower electronic states. rev-vdW-DF2's also tested for a magnet, and the other methods have spin only where it found one. Free molecules and solids were relaxed in rev-vdW-DF2 too, in cells and meshes of their own, and each method has one cutoff for them and the slab. Atoms count as bonded within 1.22 times the sum of their covalent radii plus 0.1 Å, and hollows of different stacking aren't told apart. Wavenumbers are with the slab held still, so by the reduced mass the stretch of a bond to one of its atoms is too low, by up to about half where that atom is much the lighter.", "search": "The learned potential PET-MAD relaxed 40 starts, which were made by docking it at random sites. It then tried 16 changes to the lowest. Another learned potential relaxed 96 more starts. DFT relaxed 5 of the proposed structures.", "known_errors": ["Against 9 binding energies of H, O and small molecules on Ru, Rh and Ir, derived from measurements, the mean absolute error was 0.33 eV (29% of the mean size) in rev-vdW-DF2, 0.49 (43%) in r²SCAN+rVV10, 0.33 (29%) in optB88-vdW and 0.29 (25%) in RPBE. In rev-vdW-DF2, all of them were too strong. RPBE's error is mostly that of NH₃ and two alkanes, which it binds too weakly or not at all. In rev-vdW-DF2, 7 differences between them of over 0.2 eV (0.61 on average) were 25% off, and 100% had the right sign. So rev-vdW-DF2 missed our pass mark (0.2 eV and 25%, with differences under 50% off and 85% right in sign). Trends between faces are barely tested. No measured case had a halogen, a precursor or a large ligand, or was on Mo or a compound.", "A random 75 early fragments were searched again, about three times as hard and from another seed. In rev-vdW-DF2 that found a state over 0.1 eV lower (3% of a mean formation energy) in 6 of them, by at most 0.8 eV. The larger ones among them had had about 50 to 65 starts on PET-MAD, where later ones have 112."], "first_starts_that_became_something_else_on_PET-MAD": {"SiH* + I*": 10, "SiI* + H*": 2, "H* + I* + Si*": 1}, "formation_energy_eV": {"reaction": "SiH4(g) + HI(g) → SiHI* + 2 H2(g)", "rev-vdW-DF2": -2.26, "r²SCAN+rVV10": -2.4, "optB88-vdW": -2.08, "RPBE": -1.41, "range": "0.99 eV, 49% of their mean size (0.32 eV without RPBE)", "signs": "agree"}, "in_rev-vdW-DF2": {"bonded": "Si to 2 Co and 3 Si; H to 1 Co; I to 1 Co", "bonds_to_the_slab_Å": {"Si1–Co(s)": [2.32, 2.4], "Si1–Si(s)": [2.54, 2.68, 2.88], "H2–Co(s)": [1.55], "I3–Co(s)": [2.57]}, "own_bonds_Å": {"Si1–I3": 2.88}, "bader_charge_e": -0.07, "bader_charges_e": {"Si1": 0.44, "H2": -0.24, "I3": -0.28}, "work_function_eV": {"clean": 4.79, "with_it": 4.89}, "d_band_centre_of_the_bonded_atoms_when_clean_eV": -1.15, "largest_move_of_a_slab_atom_Å": 0.19, "wavenumbers_cm-1": "34 58 103 139 209 250 311 396 1694", "poses_and_their_eV_above_it_on_the_structures_mesh": [["Si to 2 Co and 3 Si; H to 1 Co; I to 1 Co", 0.0], ["Si to 2 Co and 3 Si; I to 1 Co", 0.07], ["Si to 2 Co and 2 Si; I to 1 Co and 1 Si", 0.08], ["Si to 2 Co and 3 Si; H to 1 Co; I to 1 Co and 1 Si", 0.11]], "structure_Å": "Si1 0.00 0.00 1.32; H2 -1.91 0.11 1.59; I3 0.81 -2.50 2.50; Co(s) 0.44 -0.71 -0.92; Si(s) -0.59 1.60 -0.74; Si(s) -1.12 -2.25 -0.08; Si(s) 2.03 0.90 0.08; Co(s) -1.95 -0.09 0.06; Co(s) 1.02 -3.22 0.04"}, "run_times": ["a search for a fragment's poses with the learned potential PET-MAD (99 atoms): 226 s on 16 vCPUs (AMD EPYC).", "relaxations with a learned potential, and not DFT (99 atoms): 17 s on one shared H100.", "rev-vdW-DF2 relaxation of a slab, 6 runs (96 to 99 atoms): 26 to 119 s each on 16 vCPUs (AMD EPYC).", "rev-vdW-DF2 single point on a slab, with a search for lower electronic states, 3 runs (96 to 99 atoms): 20 to 1,992 s each on 16 vCPUs (AMD EPYC, Intel Xeon).", "r²SCAN+rVV10 single point on a slab, with a search for lower electronic states, 2 runs (96 to 99 atoms): 140 to 526 s each on 16 vCPUs (AMD EPYC, Intel Xeon).", "optB88-vdW single point on a slab, with a search for lower electronic states, 2 runs (96 to 99 atoms): 38 to 73 s each on 16 vCPUs (AMD EPYC).", "RPBE single point on a slab, with a search for lower electronic states, 2 runs (96 to 99 atoms): 33 to 38 s each on 16 vCPUs (AMD EPYC).", "rev-vdW-DF2 force constants of an adsorbate by finite differences in the DFT code (99 atoms): 235 s on 16 vCPUs (AMD EPYC)."]}